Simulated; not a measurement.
{"formula": "CuSb2", "space_group": "P-3m1", "property": "orbital make-up of the electronic states", "method": {"name": "r²SCAN+rVV10, with Löwdin's projections of the states", "program": "our DFT code", "known_error": "In our tests on 61 crystals, our DFT code and VASP agreed within 0.05 eV on a centre and 1 point on a share nine times in ten, but another choice of orbitals often changes a share by 10 to 60% of itself, and typically moves a centre by 0.1 eV, or by 0.3 for an early metal's d and 0.7 for a metal's p."}, "notes": ["Our DFT code projects the states on free atoms' orbitals, made orthogonal by Löwdin's method, and our own script averages over energy, so counts and shares are approximate.", "A shell's centre is the mean energy of the middle 80% of its filled states, over all its element's atoms, and its marks are the means around their 10% and 90% points. Its count includes its share of the bonds, so a formally empty shell has one too.", "Energies are from the Fermi level, and states are counted down to −12 eV, or −17 for Sb 5s and Sb 5p. A shell may have gaps between its marks, so its centre is a mean and needn't be a level. Weight in a distant band can pull a mark far out, and the centre too.", "Densities of states are of both spins, and are converged to about 5%, except beside narrow peaks and in dips. Those at the Fermi level are averaged over about 0.1 eV, so beside a steep edge they take in its tail.", "The rest of the states lies in shells that aren't named, such as most elements' outer s, or in no orbital, as between the atoms. Most metals' empty p shells aren't projected on, so their neighbours' counts and shares take in part of that weight.", "These states are calculated without spin–orbit coupling, which would split Sb 5p."], "structure": {"cell": {"a": 3.986, "c": 4.902}, "sites": [["Cu", "1a", 0, 0, 0], ["Sb", "2d", "1/3", "2/3", 0.2562]], "relaxed_in": "r²SCAN+rVV10", "starting_structure": "a calculated one from the Alexandria database"}, "values": {"filled_shells": {"Cu 3d": {"electrons_per_atom": 9.7, "centre_eV": -3.81, "lower_mark_eV": -4.7, "upper_mark_eV": -2.9}, "Sb 5s": {"electrons_per_atom": 1.8, "centre_eV": -9.14, "lower_mark_eV": -11.5, "upper_mark_eV": -3.3}, "Sb 5p": {"electrons_per_atom": 3.3, "centre_eV": -3.17, "lower_mark_eV": -7.0, "upper_mark_eV": -0.7}}, "states_at_the_fermi_level_per_eV_per_atom": 0.43, "mean_states_per_eV_per_atom_in_ranges_from_the_fermi_level": {"−1.5 to 0 eV": 0.45, "−0.3 to 0 eV": 0.42, "0 to 0.3 eV": 0.43, "0 to 1.5 eV": 0.46}, "shares_at_the_fermi_level_percent": {"Sb 5p": 77, "Cu 3d": 8, "Sb 5s": 7, "the rest": 7}, "states_at_the_fermi_level_per_eV_per_atom_of_its_element": {"Cu 3d": 0.11, "Sb 5s": 0.046, "Sb 5p": 0.5}}, "ground_state": {"method": "r²SCAN+rVV10", "program": "our DFT code", "energy_above_hull_meV_per_atom": 109, "magnetic_order": "none"}, "notes_on_the_results": {"notes": ["Within 1.5 eV of the Fermi level the density of states, per eV and atom and averaged over about 0.1 eV, is highest (0.59) at +1.20 eV. Within 1.5 eV of the Fermi level it is lowest (0.38) at +0.75 eV.", "The remaining notes are on the crystal's structure and ground state.", "Another structure of this formula, one built by analogy with a form of AuSb₂, in space group Pa-3, lies 19 meV per atom below the crystal."]}, "run_times": {"this_property": ["Our DFT code, r²SCAN+rVV10 single point with density of states (3 atoms, 700 k-points, 5,054-point k-mesh for the density of states): 38 s on 4 vCPUs (Intel Xeon)."]}}